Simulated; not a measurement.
{"formula": "CaNiSi4O10", "space_group": "P2", "property": "orbital make-up of the electronic states", "method": {"name": "r²SCAN+U (U = 2.4 eV on Ni), with Löwdin's projections of the states", "program": "our DFT code", "known_error": "In our tests on eleven compounds of Cr to Ni, VASP's U, which acts on other orbitals than our DFT code's, gave the d states 1 to 9 points more of the valence edge, in one made the lowest empty state another band's, and moved the d states' centre up by up to 0.4 eV and the anion's p down by up to 0.6 in the five where those were compared, while another choice of orbitals often changes a share by 10 to 60% of itself."}, "notes": ["Our DFT code projects the states on free atoms' orbitals, made orthogonal by Löwdin's method, and our own script averages over energy, so counts and shares are approximate.", "A shell's centre is the mean energy of the middle 80% of its filled states, over all its element's atoms, and its marks are the means around their 10% and 90% points. Its count includes its share of the bonds, so a formally empty shell has one too.", "What a shell has below the lowest energy that is counted, as in the 2s bands of N, O and F, is left out, so its count can be short.", "Energies are from the valence-band top, and states are counted down to −12 eV. A shell may have gaps between its marks, so its centre is a mean and needn't be a level. Weight in a distant band can pull a mark far out, and the centre too.", "The U lowers the filled states of the shell that it acts on and raises the empty ones, so these figures depend on its size.", "The shares of the highest filled and the lowest empty state are means over any states that are degenerate with them. Those within 0.3 eV can differ, since a flatter band nearby can outweigh that state.", "The rest of the states lies in shells that aren't named, such as most elements' outer s, or in no orbital, as between the atoms. Most metals' empty p shells aren't projected on, so their neighbours' counts and shares take in part of that weight.", "The empty d shell of Ca is projected on for the shares, and not for the counts.", "The d shell of Ca is wide enough to take in part of the neighbours' states, so its weight in the filled states can be too high.", "The remaining notes are on the crystal's structure and ground state.", "In our tests on oxides of divalent Mn or Ni, the gap in r²SCAN with a U was mostly too narrow, by up to 1.8 eV.", "r²SCAN+U can choose the wrong magnetic order, or give one to a crystal that really has none.", "With a U, an order of the d orbitals can distort a crystal far more than it really does."], "caution": "The crystal's structure or ground state is in some doubt; see the notes after the results.", "structure": {"cell": {"a": 7.341, "b": 15.121, "c": 7.352, "beta": 90.2}, "sites": [["Ca", "1a", 0, 0, 0], ["Ca", "1a", 0, 0.4984, 0], ["Ca", "1d", 0.5, 0.0021, 0.5], ["Ca", "1d", 0.5, 0.5027, 0.5], ["Ni", "1b", 0, 0.0783, 0.5], ["Ni", "1b", 0, 0.5798, 0.5], ["Ni", "1c", 0.5, 0.4232, 0], ["Ni", "1c", 0.5, 0.9227, 0], ["Si", "2e", 0.1743, 0.3509, 0.7442], ["Si", "2e", 0.175, 0.8546, 0.2513], ["Si", "2e", 0.247, 0.8534, 0.6744], ["Si", "2e", 0.25, 0.1451, 0.8242], ["Si", "2e", 0.2508, 0.3566, 0.3243], ["Si", "2e", 0.2528, 0.648, 0.1748], ["Si", "2e", 0.3256, 0.1507, 0.2448], ["Si", "2e", 0.3258, 0.6476, 0.7513], ["O", "2e", 0.0433, 0.3747, 0.2534], ["O", "2e", 0.0445, 0.8737, 0.7531], ["O", "2e", 0.101, 0.583, 0.2505], ["O", "2e", 0.1072, 0.0759, 0.7458], ["O", "2e", 0.2016, 0.2465, 0.7775], ["O", "2e", 0.2123, 0.7518, 0.2068], ["O", "2e", 0.2407, 0.1294, 0.0446], ["O", "2e", 0.2434, 0.5818, 0.6033], ["O", "2e", 0.2454, 0.0892, 0.401], ["O", "2e", 0.2488, 0.876, 0.4564], ["O", "2e", 0.2532, 0.9218, 0.105], ["O", "2e", 0.2552, 0.4124, 0.9007], ["O", "2e", 0.2557, 0.3745, 0.5442], ["O", "2e", 0.2558, 0.6264, 0.9564], ["O", "2e", 0.288, 0.75, 0.7059], ["O", "2e", 0.3028, 0.255, 0.2824], ["O", "2e", 0.3938, 0.4255, 0.2464], ["O", "2e", 0.4004, 0.9169, 0.7546], ["O", "2e", 0.4552, 0.6277, 0.2573], ["O", "2e", 0.4576, 0.1249, 0.7573]], "relaxed_in": "r²SCAN+U (U = 2.4 eV on Ni)", "starting_structure": "a calculated one from the Alexandria database"}, "values": {"filled_shells": {"Ni 3d": {"electrons_per_atom": 8.1, "centre_eV": -2.89, "lower_mark_eV": -5.3, "upper_mark_eV": -0.8}, "Si 3p": {"electrons_per_atom": 0.9, "centre_eV": -5.66, "lower_mark_eV": -8.3, "upper_mark_eV": -2.6}, "O 2p": {"electrons_per_atom": 5.2, "centre_eV": -3.66, "lower_mark_eV": -7.7, "upper_mark_eV": -1.3}}, "shares_within_0.3_eV_of_the_valence_band_top_percent": {"O 2p": 61, "Ni 3d": 30, "Si 3p": 2, "Ca 3d": 1, "the rest": 6}, "shares_within_0.3_eV_of_the_conduction_band_bottom_percent": {"Ni 3d": 94, "O 2p": 4, "the rest": 1}, "shares_of_the_highest_filled_state_percent": {"O 2p": 63, "Ni 3d": 29, "Si 3p": 2, "the rest": 5}, "shares_of_the_lowest_empty_state_percent": {"Ni 3d": 94, "O 2p": 4, "Ca 3d": 1, "the rest": 1}, "other_spins_edge_below_the_valence_band_top_eV": 0.59, "other_spins_edge_above_the_conduction_band_bottom_eV": 1.48, "top_and_bottom_have_opposite_spins": true}, "ground_state": {"method": "r²SCAN+U", "program": "our DFT code", "energy_above_hull_meV_per_atom": 59, "magnetic_order": "ferromagnetic", "kind_of_order_is_decided_in_this_method": false}, "notes_on_the_results": {"notes": ["The remaining notes are on the crystal's structure and ground state.", "The crystal's structure is within 0.1 Å of space group P2_12_12.", "The crystal's relaxation began in space group P4/ncc with 64 atoms in the primitive cell, and didn't keep that symmetry.", "The magnetic order is undecided, since the lowest states are too close to rank with confidence.", "The electrons with a U may settle in several states, and this is the lowest that a search found in this cell."]}, "run_times": {"this_property": ["Our DFT code, r²SCAN+U single point with density of states, 2 runs (64 atoms, 48 k-points, 256-point k-mesh for the density of states, spin-polarised): 30 to 33 min each on 16 vCPUs (Intel Xeon).", "Of these, the runs added for the analysis of the shells (methods run: r²SCAN+U) used 7.9 vCPU-hours.", "Of these, the runs added for the analysis of the band edges (methods run: r²SCAN+U) used 8.7 vCPU-hours.", "A calculation may also rest on runs that weren't added for it."]}}